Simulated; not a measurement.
{"conductor": "NiAl (CsCl type)", "boundary": "Σ9 (221)[1-10] symmetric tilt boundary", "disorientation_deg": 38.9, "guest": "B as an interstitial", "series": ["The resistance that guests add to the Σ9 (221)[1-10] symmetric tilt boundary of NiAl (CsCl type)", "The resistance that B adds to conductors' grain boundaries"], "method": "Landauer transmission at zero bias between two semi-infinite perfect crystals, from plane-wave PAW DFT in our DFT code, in r²SCAN, PBEsol and LAK (the meta-GGA of Lebeda, Aschebrock and Kümmel), all on one structure. The junction's potential comes from a slab of 103 atoms, with about 15 Å or more of each crystal, k-points that span 38 Å or more, a Gaussian smearing of 0.1 eV and no search for lower electronic states. Each crystal's potential comes from a bulk run of its own. The plane waves fade out smoothly around 480 eV in r²SCAN, 360 eV in PBEsol and 570 eV in LAK. The conductance per area, G, is averaged over the electrons' energies at 300 K, with the atoms at rest, and is summed over 588 inequivalent k-points in r²SCAN, which the program refined. With G₁ and G₂ the perfect crystals' ballistic conductances, the specific resistance is 1/G − (1/G₁ + 1/G₂)/2, a formula that takes the arriving electrons' directions to be randomised. 1 fΩ m² is 10⁻¹⁵ Ω m². Those sizes and methods are of the cell with 4.06 guests per nm². The clean boundary has the same cutoffs, in its own repeat.", "structure_found_by": "The clean boundary is flat, ordered and at 0 K. 5,180 trials on interatomic potentials, ranked by the learned potential PET-MAD, proposed its forms, at the crystal's own composition. r²SCAN relaxed the best in a periodic bicrystal, whose boundaries are about 14 Å apart, and this is the lowest that ended soundly, or the simplest that ties with it. It was then set between two perfect crystals at r²SCAN's lattice, which were held at the offset of that bicrystal's grains, and r²SCAN relaxed the 20 Å between them again, in a slab with about 7 Å or more of each. At 1.35 guests per nm², a learned potential proposed the guest's sites, r²SCAN relaxed 6 of them, and the lowest sound one was taken. Each denser cell starts from that site in a smaller repeat, with no new search, so it needn't be the lowest form at its coverage, and whether it would form wasn't calculated. Every cell was relaxed as a bicrystal with guests at one of its two boundaries, whose grains could part and slide, and then between perfect crystals as the clean one was. The guests are an ordered array, and not a random one. The dilute guest had no moment over 0.1 μB, so no cell has spin.", "tests": "On 15 ordered grain boundaries in 11 conductors, 25 Å of each crystal in the slab changed the resistance by at most 0.5%. Relaxing a region about 10 Å thicker around each of those boundaries changed its resistance by at most 2%. As a second code, SIESTA with TBtrans repeated 200 of our smaller ordered boundaries in PBEsol, on the same structures and by the same formula. Of those, 95 had a guest, and 183 were drawn at random. It gave no result on 2 more. Our DFT code's whole resistance differed from SIESTA's by a median 1.3%, and by at most 20%. In seven null tests, in which the guest was the host's own atom in a shaken supercell, the resistance came within 1.5% of the clean boundary's, and our margin for a real change is twice that. Without the refined run, what the guests add in the main method moved by a median 0.2% of the clean boundary's resistance, and by at most 3%, in 51 cells of 19 cases. A null test at copper's coherent twin was then 3.6% off, so without that run the margin is 7% at a boundary that reflects under a tenth.", "lab_check": "We found no usable measurement of what a known amount of an impurity adds to a boundary's resistance. On elemental metals' clean boundaries this method missed its lab check, as in earlier studies, since real polycrystals resisted up to several times as much.", "doubts": ["Some of these results are doubtful; see the notes after them."], "the_dilute_site": {"about": "In r²SCAN, PBEsol and RPBE, on r²SCAN's structures, scaled to each method's lattice, at a fixed length and at 0 K. A negative energy favours the boundary over the guest's lowest such site in the bulk. In 20 tests, twice the area moved such an energy by about 0.04 eV on average (3 to 6% of the mean size), and by 0.2 eV at most. The lab check above isn't of these energies.", "sort": "an added atom", "distance_from_the_boundary's_plane_A": 4.02, "segregation_energy_eV": {"r²SCAN": -1.97, "PBEsol": -1.93, "RPBE": -1.66}}, "by_coverage": [{"guests_per_nm2": 1.35, "guests'_spacing_along_their_rows_and_between_those_A": [8.6, 8.6], "doubts": ["Some of these results are doubtful; see the notes after them."], "results": {"r²SCAN": {"specific_resistance_fOhm_m2": 1.25, "conductance_per_fOhm_m2": 0.4566, "perfect_crystal's_ballistic_conductance_per_fOhm_m2": 1.06, "percent_of_channels_reflected": 56.9, "program's_estimate_of_the_k_sum's_error_in_the_conductance_percent": 0.8}, "PBEsol": {"specific_resistance_fOhm_m2": 1.18, "conductance_per_fOhm_m2": 0.4719, "perfect_crystal's_ballistic_conductance_per_fOhm_m2": 1.06, "percent_of_channels_reflected": 55.6, "program's_estimate_of_the_k_sum's_error_in_the_conductance_percent": 0.6}, "LAK": {"specific_resistance_fOhm_m2": 1.33, "conductance_per_fOhm_m2": 0.4394, "perfect_crystal's_ballistic_conductance_per_fOhm_m2": 1.06, "percent_of_channels_reflected": 58.5, "program's_estimate_of_the_k_sum's_error_in_the_conductance_percent": 0.8}}, "clean_boundary's_specific_resistance_fOhm_m2": {"r²SCAN": 1.11, "PBEsol": 1.06, "LAK": 1.18}, "added_resistance_fOhm_m2": {"r²SCAN": 0.13, "PBEsol": 0.12, "LAK": 0.15}, "added_as_percent_of_the_clean": {"r²SCAN": 12, "PBEsol": 11, "LAK": 13}, "agreement": "All 3 methods with a value have it raise the resistance, by 11% to 13%.", "in_r²SCAN": {"guest's_neighbours_within_1.25_times_its_shortest_bonds_A": {"Ni": [1.97, 1.99, 2.18, 2.18], "Al": [2.12, 2.32, 2.32]}, "widening_over_the_clean_boundary_A": 0.14, "grains'_slide_from_the_start_A": 0.09, "largest_change_in_a_distance_under_3.5_A_from_the_start_A": 0.06, "guest's_Bader_charge_e": "left out, as the program doubted its basins"}, "notes_on_the_results": {"doubts": ["In r²SCAN and PBEsol and LAK this cell or the clean one lacks the second, refined self-consistent run, so their difference is less sure."]}}, {"guests_per_nm2": 4.06, "guests'_spacing_along_their_rows_and_between_those_A": [4.0, 6.1], "doubts": ["Some of these results are doubtful; see the notes after them."], "results": {"r²SCAN": {"specific_resistance_fOhm_m2": 1.45, "conductance_per_fOhm_m2": 0.4178, "perfect_crystal's_ballistic_conductance_per_fOhm_m2": 1.06, "percent_of_channels_reflected": 60.6, "program's_estimate_of_the_k_sum's_error_in_the_conductance_percent": 0.7}, "PBEsol": {"specific_resistance_fOhm_m2": 1.36, "conductance_per_fOhm_m2": 0.4338, "perfect_crystal's_ballistic_conductance_per_fOhm_m2": 1.06, "percent_of_channels_reflected": 59.2, "program's_estimate_of_the_k_sum's_error_in_the_conductance_percent": 0.7}, "LAK": {"specific_resistance_fOhm_m2": 1.53, "conductance_per_fOhm_m2": 0.4039, "perfect_crystal's_ballistic_conductance_per_fOhm_m2": 1.06, "percent_of_channels_reflected": 61.8, "program's_estimate_of_the_k_sum's_error_in_the_conductance_percent": 0.7}}, "clean_boundary's_specific_resistance_fOhm_m2": {"r²SCAN": 1.11, "PBEsol": 1.06, "LAK": 1.18}, "added_resistance_fOhm_m2": {"r²SCAN": 0.33, "PBEsol": 0.3, "LAK": 0.35}, "added_as_percent_of_the_clean": {"r²SCAN": 30, "PBEsol": 29, "LAK": 30}, "agreement": "All 3 methods with a value have it raise the resistance, by 29% to 30%.", "in_r²SCAN": {"guest's_neighbours_within_1.25_times_its_shortest_bonds_A": {"Ni": [1.94, 1.99, 2.01, 2.14], "Al": [2.17, 2.22]}, "widening_over_the_clean_boundary_A": 0.35, "grains'_slide_from_the_start_A": 0.59, "largest_change_in_a_distance_under_3.5_A_from_the_start_A": 0.59, "guest's_Bader_charge_e": -1.12}, "notes_on_the_results": {"doubts": ["From its start at the searched site the grains slid by 0.6 Å, and neighbours' distances changed by up to 0.6 Å. So the boundary has changed its form, and the added resistance includes that.", "In r²SCAN and PBEsol and LAK this cell or the clean one lacks the second, refined self-consistent run, so their difference is less sure."]}}], "the_boundary": {"about": "In r²SCAN, for the clean boundary in the periodic bicrystal. A bond joins unlike atoms within 3.1 Å. An atom is disturbed if its neighbours lie, as a root mean square, over a tenth of the shortest bond from their places in either grain.", "lattice_constants_A": [2.864, 2.864, 2.864], "energy_J_m2": 1.198, "excess_volume_A3_per_A2": 0.5, "repeat's_area_A2": 24.6, "the_boundary's_plane_is": "no mirror or glide plane", "disturbed_atoms_per_nm2": 61.0, "net_bonds_missing_per_nm2": 24.4, "shortest_distances_A": {"bicrystal": {"Al–Al": 2.65, "Al–Ni": 2.34, "Ni–Ni": 2.4}, "bulk": {"Al–Al": 2.86, "Al–Ni": 2.48, "Ni–Ni": 2.86}}}, "structure_at_4.06_guests_per_nm2": {"guest's_place_among_the_atoms_between_counted_from_0": 27, "repeat_in_the_plane_A": [[4.05, 0.0, 0.0], [2.025, 6.075, 0.0]], "lower_crystal": {"fills_the_heights_below_A": 4.315, "vectors_A": [[4.05, 0.0, 0.0], [-2.025, 6.075, 0.0], [0.0, -2.7, 0.9546]], "atoms_A": [["Ni", 2.068, 4.783, 4.554], ["Al", 2.068, 4.108, 6.94]]}, "atoms_between_A": [["Ni", 2.068, 4.785, 4.555], ["Al", 4.093, 3.434, 5.032], ["Ni", 2.068, 2.077, 5.499], ["Al", 4.093, 0.737, 5.994], ["Ni", 4.093, 5.467, 6.458], ["Al", 2.069, 4.108, 6.934], ["Ni", 4.094, 2.768, 7.42], ["Al", 2.069, 1.42, 7.892], ["Ni", 0.045, 0.049, 8.391], ["Al", 4.095, 4.774, 8.822], ["Ni", 2.07, 3.466, 9.339], ["Al", 4.094, 2.04, 9.806], ["Ni", 2.07, 0.665, 10.195], ["Al", 2.069, 5.507, 10.954], ["Ni", 4.092, 4.041, 11.116], ["Al", 2.067, 2.701, 11.658], ["Ni", 4.092, 1.654, 12.346], ["Ni", 2.07, 0.05, 12.531], ["Al", 4.094, 3.795, 13.536], ["Al", 2.074, 5.76, 13.743], ["Al", 2.068, 1.716, 14.248], ["Ni", 2.039, 3.891, 15.191], ["Ni", 4.114, 5.558, 15.234], ["Al", 4.024, 3.191, 16.177], ["Al", 0.068, 0.072, 16.404], ["Ni", 1.91, 1.612, 16.769], ["Ni", 2.151, 3.947, 17.814], ["B", 4.714, 2.434, 18.085], ["Al", 4.278, 5.378, 18.121], ["Ni", 0.357, 0.558, 18.746], ["Al", 2.492, 1.97, 19.251], ["Ni", 4.433, 3.438, 19.727], ["Al", 2.412, 4.695, 20.207], ["Ni", 4.458, 6.047, 20.655], ["Al", 4.472, 1.321, 21.151], ["Ni", 2.458, 2.655, 21.625], ["Al", 4.457, 4.023, 22.118], ["Ni", 2.416, 5.374, 22.591], ["Al", 2.426, 0.643, 23.054], ["Ni", 4.449, 1.994, 23.536], ["Al", 2.427, 3.342, 24.014]], "upper_crystal": {"fills_the_heights_above_A": 24.252, "vectors_A": [[-4.05, 0.0, 0.0], [2.025, -6.075, 0.0], [0.0, 2.7, 0.9546]], "atoms_A": [["Ni", 4.451, 0.643, 18.763], ["Al", 4.451, 1.318, 21.15]]}}, "notes_on_the_results": {"doubts": ["Few or none of the search's random starts led straight to this form, so a lower one may well exist."]}, "run_times": ["r²SCAN relaxation between two leads, in our DFT code (70 atoms): 10 s on one H200.", "r²SCAN relaxation of a bicrystal and its third vector, in our DFT code, 2 runs (168 to 169 atoms): 56 to 129 s each on 32 vCPUs (AMD EPYC 9755, Intel Xeon).", "r²SCAN relaxation between two leads, in our DFT code, 2 runs (71 to 211 atoms): 55 to 646 s each on 32 vCPUs (AMD EPYC, Intel Xeon).", "r²SCAN transmission in our DFT code (307 atoms): 277 s on one H100.", "PBEsol transmission in our DFT code (307 atoms): 371 s on one H100.", "LAK transmission in our DFT code (307 atoms): 477 s on one H100.", "r²SCAN transmission in our DFT code, 2 runs (102 to 103 atoms): 524 to 1,162 s each on 32 vCPUs (AMD EPYC 9755).", "PBEsol transmission in our DFT code, 2 runs (102 to 103 atoms): 582 to 802 s each on 32 vCPUs (AMD EPYC 9755, Intel Xeon).", "LAK transmission in our DFT code, 2 runs (102 to 103 atoms): 718 to 1,014 s each on 32 vCPUs (Intel Xeon).", "r²SCAN relaxation of a bicrystal and its third vector, in our DFT code, 2 runs (56 to 57 atoms): 34 to 238 s each on 16 vCPUs (AMD EPYC 9755, Intel Xeon 6975P-C)."]}